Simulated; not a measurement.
{"formula": "MoRh2Pt2", "space_group": "C2/m", "property": "orbital make-up of the electronic states", "method": {"name": "r²SCAN, with Löwdin's projections of the states", "program": "our DFT code", "known_error": "In our tests on 61 crystals, our DFT code and VASP agreed within 0.05 eV on a centre and 1 point on a share nine times in ten, but another choice of orbitals often changes a share by 10 to 60% of itself, and typically moves a centre by 0.1 eV, or by 0.3 for an early metal's d and 0.7 for a metal's p."}, "notes": ["Our DFT code projects the states on free atoms' orbitals, made orthogonal by Löwdin's method, and our own script averages over energy, so counts and shares are approximate.", "A shell's centre is the mean energy of the middle 80% of its filled states, over all its element's atoms, and its marks are the means around their 10% and 90% points. Its count includes its share of the bonds, so a formally empty shell has one too.", "Energies are from the Fermi level, and states are counted down to −12 eV, or −17 for Mo 4d. A shell may have gaps between its marks, so its centre is a mean and needn't be a level. Weight in a distant band can pull a mark far out, and the centre too.", "Densities of states are of both spins, and are converged to about 5%, except beside narrow peaks and in dips. Those at the Fermi level are averaged over about 0.1 eV, so beside a steep edge they take in its tail.", "The rest of the states lies in shells that aren't named, such as most elements' outer s, or in no orbital, as between the atoms. Most metals' empty p shells aren't projected on, so their neighbours' counts and shares take in part of that weight.", "These states are calculated without spin–orbit coupling, which would split Pt 5d."], "values": {"filled_shells": {"Mo 4d": {"electrons_per_atom": 5.1, "centre_eV": -3.13, "lower_mark_eV": -6.1, "upper_mark_eV": -0.5}, "Rh 4d": {"electrons_per_atom": 8.2, "centre_eV": -2.93, "lower_mark_eV": -5.7, "upper_mark_eV": -0.7}, "Pt 5d": {"electrons_per_atom": 8.8, "centre_eV": -3.94, "lower_mark_eV": -6.1, "upper_mark_eV": -1.1}}, "states_at_the_fermi_level_per_eV_per_atom": 1.08, "mean_states_per_eV_per_atom_in_ranges_from_the_fermi_level": {"−1.5 to 0 eV": 1.05, "−0.3 to 0 eV": 1.13, "0 to 0.3 eV": 1.14, "0 to 1.5 eV": 0.83}, "shares_at_the_fermi_level_percent": {"Rh 4d": 45, "Pt 5d": 30, "Mo 4d": 17, "the rest": 9}, "states_at_the_fermi_level_per_eV_per_atom_of_its_element": {"Mo 4d": 0.9, "Rh 4d": 1.22, "Pt 5d": 0.81}}, "structure": {"cell": {"a": 8.659, "b": 3.863, "c": 6.134, "beta": 134.6}, "sites": [["Mo", "2a", 0, 0, 0], ["Rh", "4i", 0.3927, 0, 0.1871], ["Pt", "4i", 0.2032, 0, 0.6026]], "relaxed_in": "r²SCAN", "starting_structure": "a calculated one from the Alexandria database"}, "ground_state": {"method": "r²SCAN", "program": "our DFT code", "energy_above_hull_meV_per_atom": 51, "magnetic_order": "none"}, "notes_on_the_results": {"notes": ["Within 1.5 eV of the Fermi level the density of states, per eV and atom and averaged over about 0.1 eV, is highest (1.50) at the lower end of that range. Within 1.5 eV of the Fermi level it is lowest (0.47) at +0.80 eV."]}, "run_times": {"this_property": ["Our DFT code, r²SCAN single point with density of states (5 atoms, 11×11×11 k-mesh, 20×20×20 k-mesh for the density of states): 33 s on 16 vCPUs (AMD EPYC)."]}}